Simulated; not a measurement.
{"formula": "Y6SiSe5", "space_group": "C2/m", "property": "Bader charges", "method": {"name": "r²SCAN, with Bader's analysis of the density", "program": "our DFT code", "known_error": "In our tests on over 100 crystals, our DFT code's and VASP's mean charges of an element differed by 0.01 e in the median, and by about 0.3 e at most, in perchlorates, where our DFT code's match a calculation with all the electrons."}, "notes": ["A Bader charge is not an oxidation state: in a salt it's usually smaller, and in an alloy it also counts how the atoms share the space.", "Our own script averages the atoms' charges, and gives any maximum of the density on a bond between two like atoms of a non-metal or metalloid to those atoms.", "Electrons between the atoms, as in an electride, count as an atom's unless the density has a maximum there."], "values": {"mean_charges_e": {"Y": 1.71, "Si": -2.36, "Se": -1.58}, "mean_basin_volumes_Å3": {"Y": 16.2, "Si": 33.5, "Se": 32.1}}, "structure": {"cell": {"a": 7.096, "b": 12.279, "c": 7.084, "beta": 109.44}, "sites": [["Y", "4i", 0.2382, 0, 0.7591], ["Y", "8j", 0.2393, 0.1596, 0.2406], ["Si", "2a", 0, 0, 0], ["Se", "2d", 0, 0.5, 0.5], ["Se", "4g", 0, 0.3339, 0], ["Se", "4h", 0, 0.1705, 0.5]], "relaxed_in": "r²SCAN", "starting_structure": "a calculated one from the Alexandria database"}, "ground_state": {"method": "r²SCAN", "program": "our DFT code", "energy_above_hull_meV_per_atom": 0, "magnetic_order": "none"}, "run_times": {"this_property": ["Our DFT code, r²SCAN single point with Bader charges (12 atoms, 288 k-points): 18 s on 16 vCPUs (AMD EPYC)."]}}